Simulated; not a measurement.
{"film": "amorphous In–Si–Zn oxide (In:Si:Zn = 3:1:2)", "defect": "one H in an oxygen vacancy", "method": "Plane-wave PAW DFT in our DFT code, at the one k-point (¼, ¼, ¼) and at the film's own fixed lattice. r²SCAN found the structures, with the middle of a smooth cutoff at 330 eV in the searches and then at 540 eV. HSE06, DD-PBE0 and HISS are single points at those structures, at 510 eV. DD-PBE0 has 1/ε∞ = 0.282 of exact exchange, by the film's calculated ε∞, and HISS is a double range-separated hybrid. An even number of electrons was relaxed without spin, and then tested for a lower magnetic state in r²SCAN, but in the hybrids only at saddles with a narrow gap. \"HSE06, relaxed\" is no single point, but has each structure converged again in HSE06. At each charge DFT relaxed starting structures about the site, and for a full shell that stayed there a learned potential proposed more. The lowest form at the site was taken, which needn't be the lowest in the cell. Where hops were searched, it then settled, step by step, into any lower minimum that it reaches with its electrons kept, either over less than 0.2 eV or, if that minimum is no hop away, by a way no higher than its lowest hop. Values are for the settled form unless they say otherwise. Only forms with the H on metal were searched, and a hydroxyl beside trapped electrons may lie lower, as one did by 1.1 eV in r²SCAN in a cell of amorphous SnO₂. Further electrons count as the defect's if a metal within 4.2 Å of the H has a good share of them, so their trap may be a new bond beside it. Some starts at −1 moved metals, an O or the H by 1 to 3 Å to make room for one, and how fast such a form arises is unknown. The learned potential followed up only the first round of those starts, and only where that gave a new or lower form. A formation energy has the Fermi level at the conduction edge, counts O from ½O₂ and H from ½H₂ at rest, and has Kumagai and Oba's correction for a charge's images. A level (q/q′) is the Fermi level at which those charges tie. Levels are counted from the same method's conduction edge in the perfect cell, with its atoms at rest, so a negative one is in the gap and a positive one in the band. A hop moves an O or H by over 1.5 Å to another site, or changes what an H is bonded to. It keeps any trapped electrons at every minimum and saddle on its way, and in r²SCAN has a barrier back of at least 0.15 eV. Its barrier is r²SCAN's highest saddle over the start, with no zero-point energy or correction for images. Where it has several, those within 0.1 eV of that one were tested too, and some lower ones, as where its prefactor is large. Its rate adds the waiting time over any of them that lengthens the wait by a quarter or more in some method. An untested one may still be the slowest. A rate is along that one way, and counts no time in any minimum but the start. A hop's end may fall further. A single hop may be undone, so these aren't the activation energies of diffusion. Rates are from harmonic transition-state theory with quantum modes and no thermal expansion, times Skodje and Truhlar's tunnelling factor for a parabolic barrier. A prefactor is one saddle's rate divided by exp(−barrier/kT), so it includes the zero-point energy, which the barrier leaves out. Every method's rate has r²SCAN's prefactor, in which any other mode within 15 cm⁻¹ of zero counts as 15. A site that has no such form, as one that traps nothing, has no value. A hop is a site's lowest of its sort in r²SCAN, even where the defect would sooner ionise. A site has no value where none of that sort was converged, and may have none where its search suggests a lower one, so those that have one needn't be typical. Nor has it one in a method in which the hop is shallow, with a filled level at its start or a counted saddle over the conduction edge or within 0.3 eV of it. Two sites of a cell that give the same values, as where they lead to one form, count once. Each quantity is over the sites that have it in all the methods shown, and a method that lacks over a fifth of its sites isn't shown. Sites are grouped by the metals about the vacant site, the hydroxyl's O or the hydride, and for a level about the O that was taken out.", "film's_making": "The film is modelled by 6 cubic and periodic cells of 145 atoms, with no surface and no hydrogen of their own. They're fully oxidised (In at +3, Si at +4, Zn at +2), so no cation dopes them, and they have no carriers. A learned potential cooled each from a melt, at 30 K/ps from 1,900 to 700 K, at no pressure. Its cations began mixed at random, and cells so small can't show whether they would separate. r²SCAN relaxed the cells to zero pressure, though a cube keeps a shear stress, mostly of 1 to 2 GPa, and aged them: it put a vacancy (neutral, and +2) or a proton at each O, or a hydride beside each metal atom, relaxed, undid that and relaxed again, and kept forms that were over 0.04 eV lower with no O–O or metal–metal bond. A wider search can still find lower ones. A sputtered or ALD film isn't made so, and its structure may differ.", "known_errors": {"levels": "A random sample of defects was repeated, across some tens of amorphous oxides of In or Sn with various other cations. At the same structures, 34 r²SCAN levels differed in VASP by 0.03 eV, and 70 formation energies by 0.05 (root mean squares; 2 and 4% of the gap). From each method's conduction edge, 136 levels lay on average 0.53 eV higher in r²SCAN than in the RPA with G₀W₀'s edge, and 0.38 higher in HSE06 (20 and 14% of G₀W₀'s gap). DD-PBE0's and HISS's differed from the RPA's by 2 and 4% of it (root mean squares), though their gaps are 19 and 23% wider. None of those was a one-electron level, or that of a hydroxyl's own search. The following tests are of the same methods in amorphous In–Ga–Zn oxides, and not in this film. At 34 sites r²SCAN's search was repeated with twice the effort and another seed. Of their 60 forms, 49 kept their energy within 0.05 eV. Seven came out lower, by up to 0.4 eV (about 30% of r²SCAN's gap), and four higher, by up to 0.75. Forms in five compositions were relaxed again in cells eight times as large, in r²SCAN at the lower cutoff and with no new search. Some bare vacancies then gave their electrons to the band, and fell by 0.4 to 1.5 eV (30% of r²SCAN's gap or more), so the small cell can hold forms that a film wouldn't. They were all three neutral ones whose filled level lay within 0.3 eV of the conduction edge, three of 13 from there to 0.7, and seven of nine at +1 within 0.6, but none of 13 deeper forms. With electrons kept at the defect, 39 levels moved by 0.05 eV (root mean square; 4% of that gap), and 81 formation energies by 0.06, but 20 others, in which more than five atoms move over 0.5 Å, by 0.18 (15%). Those tests were made before starts that rearrange the film were added at −1. With about twice the starts, that form's energy then stayed within 0.05 eV at 11 of 16 sites, fell at two, by up to 0.7 eV (about half of r²SCAN's gap), and rose at three, by up to 0.5. In cells eight times as large, 20 forms with two electrons trapped beside one H were relaxed again too. Five of the nine whose filled level lay over r²SCAN's conduction edge or within 0.3 eV of it gave them to the band, but none of 11 deeper ones. With their electrons kept, their levels moved by 0.05 eV (root mean square; 3% of r²SCAN's gap).", "hops": "A random sample of defects was repeated, across some tens of amorphous oxides of In or Sn with various other cations. At the same structures, 55 r²SCAN barriers differed in VASP by 0.04 eV (root mean square; 5% of their mean). Against the RPA at the same structures, 227 barriers differed by 14% of their mean in r²SCAN, 8% in HSE06, 7% in DD-PBE0 and 18% in HISS (root mean squares). On average r²SCAN's were 7% lower, and HISS's 7% higher. The following tests are of the same methods in amorphous In–Ga–Zn oxides, and not in this film. At 34 sites r²SCAN's search was repeated with twice the effort and another seed. Of their 50 lowest barriers, 37 stayed within 0.05 eV. The rest moved by a median of 24%, and three several-fold, mostly as the defect began in another form. At the full cutoff and with opposite finite differences, 12 hops' r²SCAN prefactors moved by 0.08 of a decade (root mean square; 20%), but the harmonic approximation itself wasn't tested. Converged again in cells eight times as large, in r²SCAN at the lower cutoff, 61 barriers moved by 0.10 eV (root mean square; 12% of their mean), and most where the defect rearranges the film widely. Nine more had saddles whose filled level lay over r²SCAN's conduction edge or within 0.3 eV of it, and at least four of those ionised. Even with their electrons kept at the defect, the nine fell by 25% on average (17% in HSE06 at those structures), and two by over 75%."}, "lab_check": {"levels": "Nothing that this method gives for defects in this film has been checked against measurements. Against six measured amorphous oxides with Sn or Mg, HSE06's gaps were on average 31% too narrow, and HISS's and DD-PBE0's 12 and 15% off (root mean squares). What follows is of the same method in oxides of In, Ga and Zn alone. We found no measured thermodynamic level or formation energy of this defect in an amorphous film, so those and their trends with composition are unchecked. In crystalline ZnO, r²SCAN makes H on an O site a shallow donor, as is observed. Five of hydrogen's harmonic wavenumbers in crystalline ZnO and In₂O₃ were 5.3% from measured ones in r²SCAN (root mean square, with the stretches' anharmonicity taken out), which just misses our bar of 5%. This defect's two were 8% low and 5% high. HSE06's gap of amorphous InGaZnO₄ is 21% under measured ones, and DD-PBE0's and HISS's are 8 to 9% over.", "hops": "Nothing that this method gives for defects in this film has been checked against measurements. Against six measured amorphous oxides with Sn or Mg, HSE06's gaps were on average 31% too narrow, and HISS's and DD-PBE0's 12 and 15% off (root mean squares). What follows is of the same method in oxides of In, Ga and Zn alone. We found no measured barrier or rate that is known to be this defect's, so these values are unchecked. Models of films' anneals and transistors' drift that were built on like calculations have missed their tests against measurements."}, "density_g/cm³": 5.81, "sites": "12 in 6 cells, each chosen at random, apart from its cell's others", "of_which_are_in_a_lower_form_of_their_cell,_to_which_the_defect_led,_and_needn't_be_typical": 2, "mean_gap_eV": {"r²SCAN": 1.43, "HSE06": 2.52, "HSE06, relaxed": 2.6}, "sites_that_trap_no_further_electrons_in_r²SCAN,_which_alone_searched_them": 0, "other_sites_by_their_stable_charge_at_the_conduction_edge,_before_any_hop": {"r²SCAN": {"+1": 12}, "HSE06": {"+1": 12}, "HSE06, relaxed": {"+1": 10}}, "the level (+1/−1) from the conduction edge, in eV": {"sites": 10, "mean": {"r²SCAN": 0.76, "HSE06": 0.57, "HSE06, relaxed": 0.52}, "standard_deviation": {"r²SCAN": 0.19, "HSE06": 0.17, "HSE06, relaxed": 0.18}, "least": {"r²SCAN": 0.5, "HSE06": 0.32, "HSE06, relaxed": 0.26}, "most": {"r²SCAN": 1.07, "HSE06": 0.82, "HSE06, relaxed": 0.78}, "note": "At 2 of the film's sites the form at charge −1 lies over 1 eV above another trap that its search found, and such sites raise the mean. At 5 of those 10 sites it rests on a form that is shallow in r²SCAN, with a filled level over the conduction edge or within 0.3 eV of it, and half or more of such forms ionised in a larger cell of an In–Ga–Zn oxide."}, "the level (+1/−1) from the conduction edge once each charge has made the most downhill of its lowest few hops, if any, in eV": {"sites": 10, "mean": {"r²SCAN": 0.93, "HSE06": 0.76, "HSE06, relaxed": 0.72}, "standard_deviation": {"r²SCAN": 0.21, "HSE06": 0.18, "HSE06, relaxed": 0.19}, "least": {"r²SCAN": 0.67, "HSE06": 0.5, "HSE06, relaxed": 0.46}, "most": {"r²SCAN": 1.28, "HSE06": 1.09, "HSE06, relaxed": 1.07}, "note": "At 2 of the film's sites the form at charge −1 lies over 1 eV above another trap that its search found, and such sites raise the mean. At 5 of those 10 sites it rests on a form that is shallow in r²SCAN, with a filled level over the conduction edge or within 0.3 eV of it, and half or more of such forms ionised in a larger cell of an In–Ga–Zn oxide."}, "the formation energy at charge +1, in eV": {"sites": 12, "mean": {"r²SCAN": 2.95, "HSE06": 2.95, "HSE06, relaxed": 2.99}, "standard_deviation": {"r²SCAN": 0.34, "HSE06": 0.33, "HSE06, relaxed": 0.33}, "least": {"r²SCAN": 2.39, "HSE06": 2.52, "HSE06, relaxed": 2.56}, "most": {"r²SCAN": 3.54, "HSE06": 3.64, "HSE06, relaxed": 3.68}}, "the formation energy at charge −1, in eV": {"sites": 10, "mean": {"r²SCAN": 4.54, "HSE06": 4.14, "HSE06, relaxed": 4.1}, "standard_deviation": {"r²SCAN": 0.42, "HSE06": 0.45, "HSE06, relaxed": 0.45}, "least": {"r²SCAN": 3.91, "HSE06": 3.44, "HSE06, relaxed": 3.38}, "most": {"r²SCAN": 5.21, "HSE06": 4.83, "HSE06, relaxed": 4.78}, "note": "At 2 of the film's sites the form at charge −1 lies over 1 eV above another trap that its search found, and such sites raise the mean. At 5 of those 10 sites it rests on a form that is shallow in r²SCAN, with a filled level over the conduction edge or within 0.3 eV of it, and half or more of such forms ionised in a larger cell of an In–Ga–Zn oxide."}, "the trapped electrons' Kohn–Sham level, where it's the highest filled one, at charge −1, from the conduction edge, in eV": {"sites": 10, "mean": {"r²SCAN": -0.36, "HSE06": -0.95, "HSE06, relaxed": -1.02}, "standard_deviation": {"r²SCAN": 0.18, "HSE06": 0.21, "HSE06, relaxed": 0.2}, "least": {"r²SCAN": -0.65, "HSE06": -1.29, "HSE06, relaxed": -1.37}, "most": {"r²SCAN": -0.1, "HSE06": -0.66, "HSE06, relaxed": -0.73}, "note": "It leaves out any site whose level is buried in the valence band in one of these methods, and so may be too shallow. At 5 of those 10 sites it rests on a form that is shallow in r²SCAN, with a filled level over the conduction edge or within 0.3 eV of it, and half or more of such forms ionised in a larger cell of an In–Ga–Zn oxide."}, "the energy of filling the same site's vacancy from H₂, from charge 0 to +1, for each H and with electrons at the conduction edge, in eV": {"sites": 7, "mean": {"r²SCAN": -0.49, "HSE06": -0.23, "HSE06, relaxed": -0.19}, "standard_deviation": {"r²SCAN": 0.59, "HSE06": 0.59, "HSE06, relaxed": 0.59}, "least": {"r²SCAN": -1.48, "HSE06": -1.18, "HSE06, relaxed": -1.14}, "most": {"r²SCAN": 0.28, "HSE06": 0.54, "HSE06, relaxed": 0.57}}, "the energy of filling the same site's vacancy from H₂, from charge +2 to +1, for each H and with electrons at the conduction edge, in eV": {"sites": 8, "mean": {"r²SCAN": -0.35, "HSE06": -0.5, "HSE06, relaxed": -0.53}, "standard_deviation": {"r²SCAN": 0.33, "HSE06": 0.37, "HSE06, relaxed": 0.36}, "least": {"r²SCAN": -0.74, "HSE06": -1.02, "HSE06, relaxed": -1.05}, "most": {"r²SCAN": 0.26, "HSE06": 0.12, "HSE06, relaxed": 0.09}}, "the barrier of the lowest hop found at charge +1 (from H on metal to a hydroxyl), in eV": {"sites": 12, "mean": {"r²SCAN": 1.07, "HSE06": 1.1, "HSE06, relaxed": 1.1}, "standard_deviation": {"r²SCAN": 0.31, "HSE06": 0.31, "HSE06, relaxed": 0.31}, "least": {"r²SCAN": 0.66, "HSE06": 0.68, "HSE06, relaxed": 0.69}, "most": {"r²SCAN": 1.7, "HSE06": 1.69, "HSE06, relaxed": 1.7}}, "log10 of the rate per second of the lowest hop found at charge +1 (from H on metal to a hydroxyl), at 100 °C": {"sites": 12, "mean": {"r²SCAN": 0.4, "HSE06": -0.1, "HSE06, relaxed": -0.1}, "standard_deviation": {"r²SCAN": 3.9, "HSE06": 3.9, "HSE06, relaxed": 3.9}}, "log10 of the rate per second of the lowest hop found at charge +1 (from H on metal to a hydroxyl), at 250 °C": {"sites": 12, "mean": {"r²SCAN": 4.1, "HSE06": 3.7, "HSE06, relaxed": 3.7}, "standard_deviation": {"r²SCAN": 2.8, "HSE06": 2.7, "HSE06, relaxed": 2.7}}, "log10 of the rate per second of the lowest hop found at charge +1 (from H on metal to a hydroxyl), at 400 °C": {"sites": 12, "mean": {"r²SCAN": 6.2, "HSE06": 5.9, "HSE06, relaxed": 5.9}, "standard_deviation": {"r²SCAN": 2.1, "HSE06": 2.1, "HSE06, relaxed": 2.1}}, "the barrier of the lowest hop found at charge +1 (H moves among the metals), in eV": {"sites": 7, "mean": {"r²SCAN": 1.34, "HSE06": 1.38}, "standard_deviation": {"r²SCAN": 0.52, "HSE06": 0.58}, "least": {"r²SCAN": 0.56, "HSE06": 0.5}, "most": {"r²SCAN": 1.89, "HSE06": 2.01}}, "log10 of the rate per second of the lowest hop found at charge +1 (H moves among the metals), at 100 °C": {"sites": 7, "mean": {"r²SCAN": -5.4, "HSE06": -5.9}, "standard_deviation": {"r²SCAN": 6.8, "HSE06": 7.6}}, "log10 of the rate per second of the lowest hop found at charge +1 (H moves among the metals), at 250 °C": {"sites": 7, "mean": {"r²SCAN": -0.2, "HSE06": -0.5}, "standard_deviation": {"r²SCAN": 4.7, "HSE06": 5.3}}, "log10 of the rate per second of the lowest hop found at charge +1 (H moves among the metals), at 400 °C": {"sites": 7, "mean": {"r²SCAN": 2.7, "HSE06": 2.4}, "standard_deviation": {"r²SCAN": 3.6, "HSE06": 4.1}}}